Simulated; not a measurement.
{"formula": "Ti2PdZn2", "space_group": "Cmmm", "property": "magnetic ground state among collinear orders", "method": {"name": "r²SCAN", "program": "dft", "known_error": "On metals with no moment on V to Ni or in an f shell in our tests, it told rightly whether a magnet has a net moment or is an antiferromagnet in 4 of 7, gave moments to 7 of 18 that have no magnetic order, and made weak magnets' moments several times too large. Its competing phases and elements may have used any of our builds. Put on one zero, their energies agreed within 0.13 meV per atom in nine of ten, but about one magnetic run in fifty ended in another state."}, "notes": ["The moments are spins alone, and a site's is that within a sphere whose radius is about 0.4 of its atom's shortest bond.", "r²SCAN can give a metal moments that are too large, or that the real one lacks, and can choose the wrong order."], "caution": "Some of these results are doubtful; see the notes after them.", "structure": {"cell": {"a": 4.154, "b": 12.902, "c": 2.829}, "sites": [["Ti", "4i", 0, 0.1048, 0], ["Pd", "2c", 0.5, 0, 0.5], ["Zn", "4j", 0, 0.2996, 0.5]], "relaxed_in": "r²SCAN", "starting_structure": "a calculated one from the Alexandria database"}, "values": {"magnetic_order": "antiferromagnetic", "kind_of_order_is_decided_in_this_method": false, "net_moment_μB_per_formula_unit": 0.0, "site_moments_μB": {"Ti": [0.8, -0.8]}, "list_of_orders": [{"order": "the ground state's order (spins opposed in none of the Ti–Ti pairs at 2.71 Å, none at 2.83 Å, all at 4.14 Å and half at 4.29 Å)", "energy_meV_per_magnetic_atom": -1.1}, {"order": "parallel spins", "energy_meV_per_magnetic_atom": 0}, {"order": "spins opposed in none of the Ti–Ti pairs at 2.71 Å, none at 2.83 Å, none at 4.14 Å and all at 4.29 Å", "energy_meV_per_magnetic_atom": 1.6}, {"order": "spins opposed in none of the Ti–Ti pairs at 2.71 Å, half at 2.83 Å, none at 4.14 Å and none at 4.29 Å", "energy_meV_per_magnetic_atom": 19.6}, {"order": "spins opposed in all of the Ti–Ti pairs at 2.71 Å, none at 2.83 Å, none at 4.14 Å and none at 4.29 Å (0.6 μB on Ti)", "energy_meV_per_magnetic_atom": 57}]}, "ground_state": {"method": "r²SCAN", "program": "dft", "energy_above_hull_meV_per_atom": 74}, "notes_on_the_results": {"notes": ["By their coarse meshes of k-points, the list's energies can be several meV off.", "The magnetic order is undecided, since the lowest states are too close to rank with confidence. One of them has a net moment of 1.9 μB per formula unit, and the values are for another. Spins are parallel out to 3.91 Å, and opposed in all of the Ti–Ti pairs at 4.15 Å and in half at 4.28 Å. The spins form alternating (112) layers, 1.3 Å apart.", "This is the lowest state found from 14 collinear starts. The list's distances and energies, per Ti, are from rougher runs with fewer k-points, on the structure relaxed from parallel spins. With the two compared states relaxed and with the full k-points, this state lies 3.2 meV per Ti below parallel spins. The list leaves out further states, from +44 up."]}}